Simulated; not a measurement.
{"formula": "Ba2PdGa5", "space_group": "Cmcm", "property": "orbital make-up of the electronic states", "method": {"name": "r²SCAN, with Löwdin's projections of the states", "program": "our DFT code", "known_error": "In our tests on 61 crystals, our DFT code and VASP agreed within 0.05 eV on a centre and 1 point on a share nine times in ten, but another choice of orbitals often changes a share by 10 to 60% of itself, and typically moves a centre by 0.1 eV, or by 0.3 for an early metal's d and 0.7 for a metal's p."}, "notes": ["Our DFT code projects the states on free atoms' orbitals, made orthogonal by Löwdin's method, and our own script averages over energy, so counts and shares are approximate.", "A shell's centre is the mean energy of the middle 80% of its filled states, over all its element's atoms, and its marks are the means around their 10% and 90% points. Its count includes its share of the bonds, so a formally empty shell has one too.", "Energies are from the Fermi level, and states are counted down to −12 eV, or −17 for Ba 5p, Ga 4s and Ga 4p. A shell may have gaps between its marks, so its centre is a mean and needn't be a level. Weight in a distant band can pull a mark far out, and the centre too.", "Densities of states are of both spins, and are converged to about 5%, except beside narrow peaks and in dips. Those at the Fermi level are averaged over about 0.1 eV, so beside a steep edge they take in its tail.", "The rest of the states lies in shells that aren't named, such as most elements' outer s, or in no orbital, as between the atoms. Most metals' empty p shells aren't projected on, so their neighbours' counts and shares take in part of that weight.", "The empty d shell of Ba is projected on for the shares, and not for the counts.", "The d shell of Ba is wide enough to take in part of the neighbours' states, so its weight at the Fermi level can be too high.", "These states are calculated without spin–orbit coupling, which would split Ba 5p."], "values": {"filled_shells": {"Ba 5p": {"electrons_per_atom": 5.9, "centre_eV": -13.46, "lower_mark_eV": -13.7, "upper_mark_eV": -12.1}, "Pd 4d": {"electrons_per_atom": 9.5, "centre_eV": -2.72, "lower_mark_eV": -3.5, "upper_mark_eV": -2.0}, "Ga 4s": {"electrons_per_atom": 1.3, "centre_eV": -5.9, "lower_mark_eV": -8.7, "upper_mark_eV": -2.1}, "Ga 4p": {"electrons_per_atom": 2.2, "centre_eV": -2.71, "lower_mark_eV": -8.5, "upper_mark_eV": -0.5}}, "states_at_the_fermi_level_per_eV_per_atom": 0.31, "mean_states_per_eV_per_atom_in_ranges_from_the_fermi_level": {"−1.5 to 0 eV": 0.49, "−0.3 to 0 eV": 0.39, "0 to 0.3 eV": 0.3, "0 to 1.5 eV": 0.38}, "shares_at_the_fermi_level_percent": {"Ga 4p": 59, "Ba 5d": 22, "Ga 4s": 7, "Pd 4d": 6, "the rest": 6}, "states_at_the_fermi_level_per_eV_per_atom_of_its_element": {"Ba 5d": 0.27, "Pd 4d": 0.15, "Ga 4s": 0.033, "Ga 4p": 0.29}}, "structure": {"cell": {"a": 4.594, "b": 17.692, "c": 9.362}, "sites": [["Ba", "4a", 0, 0, 0], ["Ba", "4c", 0, 0.201, 0.25], ["Pd", "4c", 0, 0.5611, 0.25], ["Ga", "4c", 0, 0.4148, 0.25], ["Ga", "8f", 0, 0.1852, 0.6113], ["Ga", "8f", 0, 0.3546, 0.5155]], "relaxed_in": "r²SCAN", "starting_structure": "a calculated one from the Alexandria database"}, "ground_state": {"method": "r²SCAN", "program": "our DFT code", "energy_above_hull_meV_per_atom": 81, "magnetic_order": "none"}, "notes_on_the_results": {"notes": ["Within 1.5 eV of the Fermi level the density of states, per eV and atom and averaged over about 0.1 eV, is highest (0.68) at the lower end of that range. Within 1.5 eV of the Fermi level it is lowest (0.30) at +0.20 eV."]}, "run_times": {"this_property": ["Our DFT code, r²SCAN single point with density of states, 2 runs (16 atoms, 256 k-points, 1,575-point k-mesh for the density of states): 91 s to 1.7 min each on 16 vCPUs (Intel Xeon).", "Of these, the runs added for the analysis of the shells (methods run: r²SCAN) used 24 vCPU-minutes.", "Of these, the runs added for the analysis of the Fermi level (methods run: r²SCAN) used 27 vCPU-minutes.", "A calculation may also rest on runs that weren't added for it."]}}